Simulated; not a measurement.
{"formula": "Y3RhPt8", "space_group": "R3m", "property": "orbital make-up of the electronic states", "method": {"name": "r²SCAN, with Löwdin's projections of the states", "program": "our DFT code", "known_error": "In our tests on 61 crystals, our DFT code and VASP agreed within 0.05 eV on a centre and 1 point on a share nine times in ten, but another choice of orbitals often changes a share by 10 to 60% of itself, and typically moves a centre by 0.1 eV, or by 0.3 for an early metal's d and 0.7 for a metal's p."}, "notes": ["Our DFT code projects the states on free atoms' orbitals, made orthogonal by Löwdin's method, and our own script averages over energy, so counts and shares are approximate.", "A shell's centre is the mean energy of the middle 80% of its filled states, over all its element's atoms, and its marks are the means around their 10% and 90% points. Its count includes its share of the bonds, so a formally empty shell has one too.", "Energies are from the Fermi level, and states are counted down to −12 eV, or −17 for Y 4d. A shell may have gaps between its marks, so its centre is a mean and needn't be a level. Weight in a distant band can pull a mark far out, and the centre too.", "Densities of states are of both spins, and are converged to about 5%, except beside narrow peaks and in dips. Those at the Fermi level are averaged over about 0.1 eV, so beside a steep edge they take in its tail.", "The rest of the states lies in shells that aren't named, such as most elements' outer s, or in no orbital, as between the atoms. Most metals' empty p shells aren't projected on, so their neighbours' counts and shares take in part of that weight.", "The d shell of Y is wide enough to take in part of the neighbours' states, so its weight in the filled states and at the Fermi level can be too high.", "These states are calculated without spin–orbit coupling, which would split Pt 5d.", "The remaining notes are on the crystal's structure and ground state.", "The magnetic orders were compared without spin–orbit coupling, which is strong on Rh, and can change which is lowest.", "r²SCAN can give a metal moments that are too large, or that the real one lacks, and can choose the wrong order."], "structure": {"cell": {"a": 5.355, "c": 26.268}, "sites": [["Y", "3a", 0, 0, 0], ["Y", "3a", 0, 0, 0.1317], ["Y", "3a", 0, 0, 0.5238], ["Rh", "3a", 0, 0, 0.6459], ["Pt", "3a", 0, 0, 0.3206], ["Pt", "3a", 0, 0, 0.8211], ["Pt", "9b", 0.1666, 0.8334, 0.4044], ["Pt", "9b", 0.1683, 0.8317, 0.9041]], "relaxed_in": "r²SCAN", "starting_structure": "a calculated one from the Alexandria database"}, "values": {"filled_shells": {"Y 4d": {"electrons_per_atom": 2.0, "centre_eV": -3.12, "lower_mark_eV": -5.9, "upper_mark_eV": -0.4}, "Rh 4d": {"electrons_per_atom": 8.4, "centre_eV": -1.54, "lower_mark_eV": -3.9, "upper_mark_eV": -0.5}, "Pt 5d": {"electrons_per_atom": 8.9, "centre_eV": -3.57, "lower_mark_eV": -5.8, "upper_mark_eV": -1.2}}, "states_at_the_fermi_level_per_eV_per_atom": 0.76, "mean_states_per_eV_per_atom_in_ranges_from_the_fermi_level": {"−1.5 to 0 eV": 0.95, "−0.3 to 0 eV": 0.82, "0 to 0.3 eV": 0.71, "0 to 1.5 eV": 0.48}, "shares_at_the_fermi_level_percent": {"Pt 5d": 43, "Y 4d": 20, "Rh 4d": 15, "the rest": 23}, "states_at_the_fermi_level_per_eV_per_atom_of_its_element": {"Y 4d": 0.6, "Rh 4d": 1.37, "Pt 5d": 0.49}}, "ground_state": {"method": "r²SCAN", "program": "our DFT code", "energy_above_hull_meV_per_atom": 86, "magnetic_order": "antiferromagnetic"}, "notes_on_the_results": {"notes": ["Within 1.5 eV of the Fermi level the density of states, per eV and atom and averaged over about 0.1 eV, is highest (1.47) at the lower end of that range. Within 1.5 eV of the Fermi level it is lowest (0.25) at +0.95 eV."]}, "run_times": {"this_property": ["Our DFT code, r²SCAN single point with density of states (24 atoms, 8×8×8 k-mesh, 14×14×14 k-mesh for the density of states, spin-polarised): 31 min on 16 vCPUs (Intel Xeon)."]}}